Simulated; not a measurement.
{"formula": "MnTiSb2O8", "space_group": "Cmmm", "property": "refractive index and optical absorption", "method": {"name": "r²SCAN+U by independent particles, moved to HSE06's gap, without excitons, local fields, phonons or spin–orbit coupling", "program": "dft", "known_error": "We have no test on magnets, and in our tests on 54 other crystals with direct gaps over 1.2 eV, it missed the refractive index measured below the gap by 3% on average."}, "notes": ["In a magnet one shift for all transitions is crude, and those within an ion's own shell, which colour many such crystals, are missing. If p, d or f levels of Sb form a band edge, spin–orbit coupling mixes them, which can brighten a weak or forbidden transition, though not one that parity forbids.", "The onsets share the error of HSE06's gap. In our tests on 44 magnetic insulators of 3d metals, HSE06 missed the measured gap, mostly an edge of absorption, by 0.7 eV on average, and was usually too wide.", "The remaining notes are on the crystal's structure and ground state.", "In our tests on oxides of divalent Mn or Ni, the gap in r²SCAN with a U was mostly too narrow, by up to 1.8 eV.", "r²SCAN+U can choose the wrong magnetic order, or give one to a crystal that really has none."], "caution": "Some of these results are doubtful; see the notes after them.", "values": {"refractive_index_at_long_wavelengths": 2.16, "electronic_permittivity": 4.65, "refractive_index_at_589_nm": 2.42, "refractive_index_at_589_nm_by_polarisation": {"along a": 2.42, "along b": 2.42, "along c": 2.41}, "birefringence_at_long_wavelengths": 0.143, "birefringence_at_589_nm": 0.017, "abbe_number": null, "onset_of_direct_absorption_at_1_per_μm_eV": 2.09, "onset_above_band_gap_eV": 0.41, "onset_of_direct_absorption_at_10_per_μm_eV": 3.78, "direct_absorption_at_589_nm_per_μm": 1.3, "efficiency_of_an_ideal_solar_cell_0.5_μm_thick_by_direct_absorption_percent": 16.9}, "structure": {"cell": {"a": 6.527, "b": 6.781, "c": 6.213}, "sites": [["Mn", "2a", 0, 0, 0], ["Ti", "2d", 0, 0, 0.5], ["Sb", "4l", 0, 0.5, 0.2507], ["O", "4i", 0, 0.3141, 0], ["O", "4j", 0, 0.3044, 0.5], ["O", "8o", 0.2008, 0, 0.2716]], "relaxed_in": "r²SCAN+U (U = 1.7 eV on Mn and 1.4 eV on Ti)", "starting_structure": "a calculated one from the Alexandria database"}, "ground_state": {"method": "r²SCAN+U", "program": "dft", "energy_above_hull_meV_per_atom": 23, "magnetic_order": "antiferromagnetic"}, "notes_on_the_results": {"notes": ["Every transition is moved up by 0.82 eV, which makes the least direct gap 1.80 eV, as in HSE06. The band gap in HSE06 is 1.68 eV, and without phonons nothing is absorbed between the two.", "The transition across r²SCAN+U's least direct gap is forbidden or nearly so: its Kane energy 2|p|²/m is under 0.01 eV. The first transition at that point whose mean Kane energy is 1 eV or more lies 2.17 eV higher.", "The polarisations' onsets lie close together: their spread, from where one reaches 1 per μm to where all do, is 0.06 eV.", "Up to 9 eV, the mean ε₂, smoothed, has peaks of 1.4 at 2.6 eV, 4.1 at 5.4 eV and 3.5 at 6.3 eV.", "Light of 589 nm lies above the direct gap, so the index there is the real part of a complex one, which we haven't tested and which can change fast with the wavelength. The mean index rises by 0.0014 from 656 to 486 nm, for an Abbe number of 1025.5, which doesn't count, since the crystal absorbs at or near those wavelengths.", "Sunlight (AM1.5G) offers 23.2 mA/cm² above the band gap of 1.68 eV, of which a film 500 nm thick on a mirror, with no reflection at its front, absorbs 13.5 by direct transitions. With only the radiative loss of a perfect absorber with that gap, a film's efficiency would be 16.9%.", "The order of its spins splits polarisations that the given structure makes alike, so the spread of the onsets is unsure, and the birefringence may owe something to that order."]}, "run_times": {"this_property": ["HSE06 single point with band energies (24 atoms, 30 k-points, bands at 5 k-points, spin-polarised): 81 s on 16 vCPUs (AMD EPYC).", "r²SCAN+U single point with independent-particle optics, 2 runs (24 atoms, 128 k-points, spin-polarised): 40 s (1 k-point for the optics, 50 empty bands) and 14 min (84 empty bands) on 16 vCPUs (AMD EPYC).", "Together these used 4.4 vCPU-hours."]}}